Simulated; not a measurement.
{"formula": "BiOI", "space_group": "P4/nmm", "property": "relaxed structure and ground state", "method": {"name": "PBEsol", "program": "VASP 6.6.1", "in_general": "The crystal is relaxed with density functional theory in VASP, a plane-wave PAW code, using PBEsol, a GGA functional, with spin. DFT starts from a learned potential's guess (PET-MAD or PET-OMat) where that lies near the starting structure, and from the starting structure too where the guess goes far. A few collinear magnetic orders are tried wherever a moment survives, and the relaxation keeps the starting symmetry unless such an order lowers it. All this is at 0 K, for perfectly ordered crystals, without zero-point energy, spin–orbit coupling, a Hubbard U or long-range dispersion forces. VASP gives the energies, forces and stresses, and our own optimiser moves the atoms and the cell, with the stress corrected for the finite cutoff.", "caveats": ["Spin–orbit coupling, which is left out, may narrow or close this gap. In our tests on 266 insulators with bismuth, pooled over methods from PBE and r²SCAN to hybrids and G₀W₀, it took 0.45 eV off the gap in the median, and up to 1.7."]}, "structure": {"origin_choice": 2, "cell": {"a": 3.978, "c": 9.312}, "sites": [["Bi", "2c", 0.25, 0.25, 0.1318], ["O", "2a", 0.75, 0.25, 0], ["I", "2c", 0.25, 0.25, 0.6724]], "relaxed_in": "PBEsol", "starting_structure": "a measured one from the Crystallography Open Database", "before_relaxation": {"space_group": "P4/nmm", "origin_choice": 2, "cell": {"a": 3.994, "c": 9.155}, "sites": [["Bi", "2c", 0.25, 0.25, 0.1336], ["O", "2a", 0.75, 0.25, 0], ["I", "2c", 0.25, 0.25, 0.6659]]}}, "values": {"volume_Å3_per_atom": 24.56, "density_g_per_cm3": 7.93, "formation_energy_eV_per_atom": -1.01, "band_gap_eV": 1.53, "least_direct_gap_eV": 1.83, "magnetic_order": "none"}, "measured": ["Measured at 295 K: a = 3.994 Å and c = 9.155 Å (Kandanapitiye et al., Inorganic Chemistry, 2014; COD 4341500). The relaxed volume is 0.9% larger. In the measured cell, the relaxed fractional coordinates put every atom within 0.06 Å of its measured place."], "notes_on_the_results": {"notes": ["Relaxed BiOI: space group P4/nmm, 6 atoms in the primitive cell, 24.56 Å³ per atom, 7.93 g/cm³", "Neighbours: Bi has 4 O at 2.34 Å and 4 I at 3.35 Å [BiO₄I₄ square antiprism]. O has 4 Bi at 2.34 Å. I has 4 Bi at 3.35 Å. The shortest Bi–Bi distance is 3.73 Å.", "The strongest bonds, judged by their lengths, form layers, and the shortest contact between those is I–I at 4.27 Å.", "Formation energy: −1.010 eV per atom, from rhombohedral Bi (space group R-3m), O₂ molecules and solid I₂ (space group Cmce).", "Magnetism: no moments survive from a start with parallel spins.", "Band gap (PBEsol): 1.53 eV, indirect, from a point near k = (0.42, 0, 0.5) to a point near k = (0, 0, 0.33). The least direct gap is 1.83 eV, at Z. Spin–orbit coupling, which is left out, may narrow or close this gap. In our tests on 266 insulators with bismuth, pooled over methods from PBE and r²SCAN to hybrids and G₀W₀, it took 0.45 eV off the gap in the median, and up to 1.7. Here k is in the reciprocal axes of the conventional cell."]}, "run_times": {"this_calculation": ["VASP, PBEsol single point (6 atoms, 32 k-points, spin-polarised, light settings): 30 s on 16 vCPUs (AMD EPYC).", "The learned potential PET-OMat, finite-difference Hessian to precondition DFT's relaxation, 2 runs (6 atoms): 10 to 11 s each on 4 vCPUs (Intel Xeon).", "VASP, PBEsol relaxation, 2 runs (6 atoms): 67 s (32 k-points, 5 steps) and 68 s (128 k-points, 3 steps) on 16 vCPUs (AMD EPYC).", "VASP, PBEsol single point with band energies (6 atoms, 64 k-points, bands at 111 k-points): 34 s on 16 vCPUs (Intel Xeon).", "Together these used 54 vCPU-minutes."]}}